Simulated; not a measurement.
{"series": "Core levels after adsorption of CF2 on bare oxides", "what_changes": "the oxide", "about": "These values are gathered from the members' own records, and the series may have further members that aren't given here. A pair of members is compared in the methods that have both. The methods disagree on it if two put it in opposite orders, each by more than any stated margin, and it's otherwise too close to tell if one is within that margin. Signs are counted likewise. A percentage is null where the mean size is within the margin. Agreement between methods doesn't show that they're right.", "quantities": [{"quantity": "F 1s binding energy from the clean face's vacuum level, in eV", "methods_and_checks": ["Plane-wave PAW DFT in VASP 6.6.1, as the difference of total energies with and without a core hole, corrected on a surface for the hole's periodic images. Each functional takes the same structure, which r²SCAN+rVV10 in our DFT code relaxed, mostly from a learned potential's proposal. Each element's binding energies are tied to one measured line, so the functionals' agreement on their size shows little, and it's their changes between members that test them. The runs have a frozen core, and on our test molecules r²SCAN's 2p shifts of Al, Si, P and S were on average 6 to 7% larger than all-electron PySCF's, by up to 0.6 eV, and some metals' were off by as large a share or more. A small shift whose initial- and final-state parts nearly cancel can be off by a larger one. A member with unlike atoms of an element gives the sort that its note names. Unless the quantity names an element, that atom can be of another element from one member to the next, as the one that binds comes first. Outside metals each face has its own zero, its vacuum level, so a change of binding energy between faces includes that of their potentials, and spectra wouldn't show it as it stands. Members can differ in their site and coverage, and their own records have the known errors."], "members": [{"member": "bare MgO(100)", "note": "1s of F in CF2, bonded to C, and to Mg of the surface; its sort is unchecked against measurements", "r²SCAN": 690.57, "HSE06": 690.48, "PBEsol": 690.64}, {"member": "bare α-Al₂O₃(0001)", "note": "1s of F in CF2, bonded to C; its own record has a doubt; its sort is unchecked against measurements. Its energy was slow to settle, probably as electrons drifted into a level that the hole pulls down, so every functional's value may include some or all of that transfer.", "r²SCAN": 693.61, "HSE06": 693.71, "PBEsol": 693.54}], "agreement": {"margin": 0.1, "all methods": {"on_each_member's_sign": {"agree": 2, "disagree": 0}, "on_each_pair's_order": {"agree": 1, "disagree": 0}}, "HSE06 against r²SCAN": {"on_each_member's_sign": {"agree": 2, "disagree": 0}, "on_each_pair's_order": {"agree": 1, "disagree": 0}, "mean_difference": 0.005, "mean_absolute_difference_as_percent_of_the_mean_size": 0.0, "mean_absolute_difference_in_changes_between_members_as_percent_of_their_mean_size": 6.3}, "PBEsol against r²SCAN": {"on_each_member's_sign": {"agree": 2, "disagree": 0}, "on_each_pair's_order": {"agree": 1, "disagree": 0}, "mean_difference": 0.0, "mean_absolute_difference_as_percent_of_the_mean_size": 0.0, "mean_absolute_difference_in_changes_between_members_as_percent_of_their_mean_size": 4.6}}}, {"quantity": "shift from free CF2's F bonded to C, in eV", "methods_and_checks": ["Plane-wave PAW DFT in VASP 6.6.1, as the difference of total energies with and without a core hole, corrected on a surface for the hole's periodic images. Each functional takes the same structure, which r²SCAN+rVV10 in our DFT code relaxed, mostly from a learned potential's proposal. Each element's binding energies are tied to one measured line, so the functionals' agreement on their size shows little, and it's their changes between members that test them. The runs have a frozen core, and on our test molecules r²SCAN's 2p shifts of Al, Si, P and S were on average 6 to 7% larger than all-electron PySCF's, by up to 0.6 eV, and some metals' were off by as large a share or more. A small shift whose initial- and final-state parts nearly cancel can be off by a larger one. A member with unlike atoms of an element gives the sort that its note names. Unless the quantity names an element, that atom can be of another element from one member to the next, as the one that binds comes first. Outside metals each face has its own zero, its vacuum level, so a change of binding energy between faces includes that of their potentials, and spectra wouldn't show it as it stands. Members can differ in their site and coverage, and their own records have the known errors."], "members": [{"member": "bare MgO(100)", "note": "1s of F in CF2, bonded to C, and to Mg of the surface; counted from free CF2's F bonded to C; its sort is unchecked against measurements", "r²SCAN": -4.92, "HSE06": -4.99, "PBEsol": -4.89}, {"member": "bare α-Al₂O₃(0001)", "note": "1s of F in CF2, bonded to C; counted from free CF2's F bonded to C; its own record has a doubt; its sort is unchecked against measurements. Its energy was slow to settle, probably as electrons drifted into a level that the hole pulls down, so every functional's value may include some or all of that transfer.", "r²SCAN": -1.88, "HSE06": -1.75, "PBEsol": -1.99}], "agreement": {"margin": 0.1, "all methods": {"on_each_member's_sign": {"agree": 2, "disagree": 0}, "on_each_pair's_order": {"agree": 1, "disagree": 0}}, "HSE06 against r²SCAN": {"on_each_member's_sign": {"agree": 2, "disagree": 0}, "on_each_pair's_order": {"agree": 1, "disagree": 0}, "mean_difference": 0.03, "mean_absolute_difference_as_percent_of_the_mean_size": 2.9, "mean_absolute_difference_in_changes_between_members_as_percent_of_their_mean_size": 6.6}, "PBEsol against r²SCAN": {"on_each_member's_sign": {"agree": 2, "disagree": 0}, "on_each_pair's_order": {"agree": 1, "disagree": 0}, "mean_difference": -0.04, "mean_absolute_difference_as_percent_of_the_mean_size": 2.1, "mean_absolute_difference_in_changes_between_members_as_percent_of_their_mean_size": 4.6}}}, {"quantity": "shift from the substrate's own line, of a surface atom that the species has changed, in eV", "methods_and_checks": ["Plane-wave PAW DFT in VASP 6.6.1, as the difference of total energies with and without a core hole, corrected on a surface for the hole's periodic images. Each functional takes the same structure, which r²SCAN+rVV10 in our DFT code relaxed, mostly from a learned potential's proposal. Each element's binding energies are tied to one measured line, so the functionals' agreement on their size shows little, and it's their changes between members that test them. The runs have a frozen core, and on our test molecules r²SCAN's 2p shifts of Al, Si, P and S were on average 6 to 7% larger than all-electron PySCF's, by up to 0.6 eV, and some metals' were off by as large a share or more. A small shift whose initial- and final-state parts nearly cancel can be off by a larger one. A member with unlike atoms of an element gives the sort that its note names. Unless the quantity names an element, that atom can be of another element from one member to the next, as the one that binds comes first. Outside metals each face has its own zero, its vacuum level, so a change of binding energy between faces includes that of their potentials, and spectra wouldn't show it as it stands. Members can differ in their site and coverage, and their own records have the known errors."], "members": [{"member": "bare MgO(100)", "note": "2p3/2 of surface Mg bonded to 5 O, and to C of the species; its sort is unchecked against measurements", "r²SCAN": 0.34, "HSE06": 0.38, "PBEsol": 0.34}, {"member": "bare α-Al₂O₃(0001)", "note": "2p3/2 of surface Al bonded to 3 O, and to C of the species; its sort is unchecked against measurements", "r²SCAN": 0.0, "HSE06": 0.09, "PBEsol": 0.07}], "agreement": {"margin": 0.1, "all methods": {"on_each_member's_sign": {"agree": 1, "disagree": 0, "too_close_to_tell": 1}, "on_each_pair's_order": {"agree": 1, "disagree": 0}}, "HSE06 against r²SCAN": {"on_each_member's_sign": {"agree": 1, "disagree": 0, "too_close_to_tell": 1}, "on_each_pair's_order": {"agree": 1, "disagree": 0}, "mean_difference": 0.065, "mean_absolute_difference_as_percent_of_the_mean_size": 38.2, "mean_absolute_difference_in_changes_between_members_as_percent_of_their_mean_size": 14.7}, "PBEsol against r²SCAN": {"on_each_member's_sign": {"agree": 1, "disagree": 0, "too_close_to_tell": 1}, "on_each_pair's_order": {"agree": 1, "disagree": 0}, "mean_difference": 0.035, "mean_absolute_difference_as_percent_of_the_mean_size": 20.6, "mean_absolute_difference_in_changes_between_members_as_percent_of_their_mean_size": 20.6}}}]}